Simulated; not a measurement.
{"step": "CH3CH2I* → CH2CH2I* + H*", "face": "Ni(111)", "about": "Part of a network of reactions for the thermal atomic layer deposition of Ni on itself. The slab was cut from the crystal at rev-vdW-DF2's lattice (a = 3.497 Å), and is 6.1 Å thick, with its lowest 50% of atoms held. It's a magnet in rev-vdW-DF2, with up to 0.7 μB on an atom, and the learned potentials that proposed its structures take no spin. In rev-vdW-DF2's tests of this slab with Cl, CO and an adatom, a finer k-mesh than the energies' moved an energy of adsorption by up to 0.01 eV (0.8%), a wider cell (where the site was the same) by 0.007 eV (0.4%), and more held layers by 0.01 eV (0.6%), where the percentages are of those energies' mean size. r²SCAN+rVV10 makes the clean slab a stronger magnet than rev-vdW-DF2 does (0.81 μB an atom against 0.65), and can stand apart on it: counted from CH₄ and H₂, it puts a C atom 0.48 eV higher, against at most 0.13 on the pure metals without spin.", "method": "Plane-wave PAW DFT in our DFT code. rev-vdW-DF2 made the structures and vibrations, from starts that learned potentials proposed, and r²SCAN+rVV10, optB88-vdW and RPBE are single points on those structures. optB88-vdW is close kin to rev-vdW-DF2, so their agreement shows little, and RPBE has no dispersion, so it binds large fragments too weakly. A star marks what is adsorbed. Each fragment is alone in its cell on a clean face, where a film that grows is crowded and rough. Energies are electronic, with no zero-point energy unless they say so. The slab is Ni64, with its lowest 32 atoms held, in a cell of 0.85 nm² by 22.5 Å, with a dipole correction. Its k-mesh is 2×2 shifted for structures and 3×3 shifted for energies, which are extrapolated from a Gaussian smearing of 0.2 eV. Each energy had a search for lower electronic states. rev-vdW-DF2's also tested for a magnet, and the other methods have spin only where it found one. Wavenumbers are with the slab held still, so by the reduced mass the stretch of a bond to one of its atoms is too low, by up to about half where that atom is much the lighter. Reactants and products are each at their lowest found, and apart, from runs that aren't among those timed here. Free molecules and solids were relaxed in rev-vdW-DF2 too, in cells and meshes of their own, and each method has one cutoff for them and the slab. Atoms count as bonded within 1.22 times the sum of their covalent radii plus 0.1 Å, and hollows of different stacking aren't told apart.", "search": "The learned potential PET-MAD began 18 scans and 40 guesses with the bonds half made, and refined the lowest, which it also tried at 24 other places. Another learned potential climbed from 32 copies of the lowest tops. DFT tried 2 of the lowest paths, and a lower one may exist. Moves between sites and conformers are taken to be faster than the step. One calculator jumped between all these structures, which is the likely cause of any warning on its trajectory's energy.", "known_errors": ["Against 15 barriers of small molecules on Ru, Rh, Ir and NiAl, derived from measurements (three are those of functionals that match molecular beams, one of them RPBE), the mean absolute error was 0.41 eV (46% of the mean size) in rev-vdW-DF2, 0.50 (55%) in r²SCAN+rVV10, 0.35 (39%) in optB88-vdW and 0.16 (18%) in RPBE. On average rev-vdW-DF2 put the 7 from the gas 0.56 eV (77%) too low, the 5 splittings on the surface 0.29 eV (31%) too low and the 3 recombinations 0.28 eV (22%) too high. In rev-vdW-DF2, 29 differences between them of over 0.2 eV (0.87 on average) were 58% off, and 86% had the right sign. So rev-vdW-DF2 missed our pass mark (0.2 eV and 25%, with differences under 50% off and 85% right in sign). RPBE met it. Trends between faces are barely tested. No measured case had a halogen, a precursor or a large ligand, or was on Mo or a silicide.", "A random 162 steps were searched again on PET-MAD alone, about three times as hard and from another seed. In rev-vdW-DF2 its top was over 0.1 eV lower (about 14% of a typical barrier) in 24, and that much higher in 11. Only 10 of the lower ones were converged saddles that lead to the products, and those were at most 0.5 eV lower.", "As a test of the program alone, VASP made r²SCAN+rVV10 single points on the same structures for 1099 steps of smaller fragments without spin. Its barriers differed from our DFT code's by a mean 0.004 eV (0.6% of their mean size), and by at most 0.03."], "outcome": "The top is a saddle that was converged on DFT's forces, with a negative curvature along its mode. DFT relaxations from its two sides gave the structures before and after it. Those could stop at 0.05 eV/Å, so either may be a shelf and no true minimum.", "top_above_the_reactants_eV": {"rev-vdW-DF2": 0.9, "r²SCAN+rVV10": 0.9, "optB88-vdW": 0.99, "RPBE": 1.23, "range": "0.33 eV, 33% of their mean size (0.09 eV without RPBE)"}, "top_above_the_free_molecule_eV": {"rev-vdW-DF2": -0.2, "r²SCAN+rVV10": -0.28, "optB88-vdW": -0.12, "RPBE": 1.07, "range": "1.35 eV, 323% of their mean size (0.16 eV without RPBE)", "signs": "differ, but only by RPBE's"}, "reaction_energy_eV": {"rev-vdW-DF2": 0.75, "r²SCAN+rVV10": 0.65, "optB88-vdW": 0.82, "RPBE": 0.81, "range": "0.17 eV, 22% of their mean size (0.17 eV without RPBE)", "signs": "agree"}, "rates": {"about": "By transition-state theory, at kT/h over the highest in free energy of the top and the two sides, with no tunnelling, diffusion or count of equivalent paths. Where two fragments meet, a constant is per site, and is to be multiplied by both coverages. The adsorbate's atoms vibrate harmonically on a rigid slab, with imaginary modes and those under 50 cm⁻¹ raised to that, which understates the entropy of what is loosely bound.", "°C": [200, 300, 400], "forward": {"rev-vdW-DF2_zero_point_change_to_the_top_eV": -0.19, "rev-vdW-DF2_prefactor_over_the_top_at_300_°C_per_s": "1.9e+12", "log10_rate_constant_per_s": {"rev-vdW-DF2": [4.6, 6.0, 7.0], "r²SCAN+rVV10": [4.6, 6.0, 7.0], "optB88-vdW": [3.6, 5.2, 6.3], "RPBE": [1.1, 3.1, 4.6], "range": [3.5, 2.9, 2.4], "range_without_RPBE": [1.0, 0.8, 0.7]}}, "backward": {"rev-vdW-DF2_zero_point_change_to_the_top_eV": -0.03, "rev-vdW-DF2_prefactor_over_the_top_at_300_°C_per_s": "2.2e+13", "log10_rate_constant_per_s": {"rev-vdW-DF2": [11.9, 12.3, 12.5], "r²SCAN+rVV10": [10.9, 11.4, 11.8], "optB88-vdW": [11.7, 12.1, 12.3], "RPBE": [9.2, 10.0, 10.5], "range": [2.7, 2.3, 2.0], "range_without_RPBE": [1.0, 0.9, 0.7]}}, "from_the_gas": {"about": "Of an ideal gas that is trapped at every collision, and then either leaves or takes this step, on 15 sites a nm².", "collisions_per_site_and_s_at_10_Pa": [6500.0, 5900.0, 5400.0], "log10_chance_per_collision": {"rev-vdW-DF2": [-0.5, -0.9, -1.2], "r²SCAN+rVV10": [-0.1, -0.4, -0.6], "optB88-vdW": [-1.2, -1.5, -1.7], "RPBE": [-13.9, -12.0, -10.6], "range": [13.8, 11.6, 10.0], "range_without_RPBE": [1.1, 1.1, 1.1]}}}, "in_rev-vdW-DF2": {"apart": {"CH3CH2I*": "I to 3 Ni", "CH2CH2I*": "C to 3 Ni", "H*": "H to 3 Ni"}, "along_the_path": {"before": {"eV_against_the_top_on_the_structures_mesh": -0.88, "parting_C1–H4_Å": 1.1, "bonded": "I to 3 Ni"}, "top": {"eV_against_the_top_on_the_structures_mesh": 0.0, "parting_C1–H4_Å": 1.56, "bonded": "C to 1 Ni; H to 1 Ni; I to 3 Ni"}, "after": {"eV_against_the_top_on_the_structures_mesh": -2.1, "parting_C1–H4_Å": 2.94, "bonded": "C to 3 Ni; H to 3 Ni; C to 1 Ni; I to 3 Ni"}}, "at_the_top": {"bonds_to_the_slab_Å": {"C1–Ni(s)": [2.16], "H4–Ni(s)": [1.57], "I8–Ni(s)": [2.58, 2.58, 2.72]}, "own_bonds_Å": {"C1–H2": 1.1, "C1–H3": 1.1, "C1–C5": 1.48, "C5–H6": 1.1, "C5–H7": 1.1, "C5–I8": 2.33}, "bader_charge_e": -0.06, "bader_charges_e": {"C1": -0.14, "H2": 0.04, "H3": 0.04, "H4": -0.06, "C5": -0.12, "H6": 0.04, "H7": 0.04, "I8": 0.08}, "work_function_eV": {"clean": 5.33, "with_it": 4.16}, "d_band_centre_of_the_bonded_atoms_when_clean_eV": -1.46, "moment_of_the_cell_μB": {"clean": 41.45, "with_it": 40.48}, "largest_move_of_a_slab_atom_Å": 0.18, "wavenumbers_cm-1": "933i 43 51 76 103 129 224 267 331 467 689 759 918 988 1024 1075 1171 1367 1401 1585 2924 2967 2978 3057", "structure_Å": "C1 0.00 0.00 2.31; H2 -1.04 0.14 2.64; H3 0.49 0.99 2.28; H4 -0.61 -0.88 1.17; C5 0.70 -0.98 3.17; H6 0.22 -1.95 3.28; H7 1.06 -0.57 4.13; I8 2.74 -1.56 2.21; Ni(s) 0.34 -0.13 0.18; Ni(s) 4.13 -2.34 0.00; Ni(s) 2.87 -0.15 0.05; Ni(s) 1.63 -2.35 0.02"}}, "notes": ["Past the top further bonds part, to give C2H4* + H* + I*, so the path doesn't end at the equation's products, and any backward rate follows only from detailed balance.", "No barrier was sought between the gas and its adsorbed state."], "run_times": ["a search for a fragment's poses with the learned potential PET-MAD (72 atoms): 494 s on 16 vCPUs (AMD EPYC).", "a search for a step's saddles with the learned potential PET-MAD (72 atoms): 792 s on 16 vCPUs (AMD EPYC).", "rev-vdW-DF2 search for a saddle and its ends in our DFT code, with the learned potential PET-MAD choosing the steps, 2 runs (72 atoms): 345 to 2,417 s each on 16 vCPUs (AMD EPYC, Intel Xeon).", "rev-vdW-DF2 relaxation of a slab in our DFT code (64 atoms): 78 s on 16 vCPUs (AMD EPYC).", "rev-vdW-DF2 single point on a slab in our DFT code, with a search for lower electronic states, 3 runs (64 to 72 atoms): 145 to 168 s each on 16 vCPUs (AMD EPYC, Intel Xeon).", "r²SCAN+rVV10 single point on a slab in our DFT code, with a search for lower electronic states, 2 runs (64 to 72 atoms): 550 to 853 s each on 16 vCPUs (Intel Xeon).", "optB88-vdW single point on a slab in our DFT code, with a search for lower electronic states, 2 runs (64 to 72 atoms): 158 to 391 s each on 16 vCPUs (AMD EPYC, Intel Xeon).", "RPBE single point on a slab in our DFT code, with a search for lower electronic states, 2 runs (64 to 72 atoms): 169 to 316 s each on 16 vCPUs (AMD EPYC, Intel Xeon).", "searches for saddles and their ends with a learned potential, and not DFT (72 atoms): 26 s on one shared H100.", "rev-vdW-DF2 force constants of an adsorbate by finite differences in our DFT code, 2 runs (72 atoms): 775 to 1,169 s each on 16 vCPUs (AMD EPYC, Intel Xeon)."]}